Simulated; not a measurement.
{"formula": "CaZrIr4Si4", "space_group": "P4/mmm", "property": "relaxed structure and formation energy", "method": {"name": "r²SCAN", "program": "our DFT code", "known_error": "On alloys and other crystals with few anions or none in our tests, it missed measured formation enthalpies by 0.05 eV per atom and volumes by 1.5% on average. Its competing phases and elements may have used any of our builds. Put on one zero, their energies agreed within 0.13 meV per atom in nine of ten, but about one magnetic run in fifty ended in another state."}, "notes": ["A learned potential took the relaxation's first steps, and DFT finished it. No distortion of lower symmetry was looked for, except any that an order of spins or orbitals brings, so the crystal may be unstable against one.", "The values with spin–orbit coupling rest on a further run, with no atom moved. All the others leave it out. In our tests on six compounds, our DFT code and VASP differed by 0.01 eV per atom on average in the coupling's effect on the formation energy.", "The hull is built from a list of measured and predicted phases of these elements, in the same method. Most of those were relaxed by a learned potential and then loosely by DFT, which in a few left the potential's cell as it was.", "In our tests the cohesive energies of 22 transition metals missed by 0.4 eV per atom on average, and a compound carries its elements' errors in proportion.", "The states at the Fermi level are averaged over about 0.1 eV.", "A label such as Si1 counts that element's sites, in the structure's order.", "Our list of phases has no other structure of this formula, so none was compared."], "values": {"formation_energy_eV_per_atom": -1.012, "energy_above_hull_meV_per_atom": 7, "cohesive_energy_eV_per_atom": 6.51, "band_gap_eV": 0.0, "states_at_fermi_level_per_eV_per_atom": 0.21, "unenhanced_sommerfeld_coefficient_mJ_per_K2_per_mol_of_atoms": 0.5, "density_g_per_cm3": 10.49, "volume_Å3_per_atom": 16.02, "magnetic_order": "none", "formation_energy_with_spin_orbit_eV_per_atom": -0.993, "band_gap_with_spin_orbit_eV": 0.0, "states_at_fermi_level_with_spin_orbit_per_eV_per_atom": 0.22, "dimensions_of_bonding": 3, "is_polar": false, "nearest_neighbours_Å": {"Si–Si": 2.32, "Ir–Si": 2.37, "Zr–Si": 3.07, "Ca–Si": 3.1}, "neighbours": {"Ca": "8 Si at 3.10 Å and 8 Ir at 3.23 Å", "Zr": "8 Si at 3.07 Å and 8 Ir at 3.14 Å", "Ir": "4 Si (2 at 2.37 and 2 at 2.39 Å), 4 Ir at 2.85 Å, 2 Zr at 3.14 Å and 2 Ca at 3.23 Å", "Si1": "1 Si at 2.32 Å, 4 Ir at 2.37 Å and 4 Zr at 3.07 Å", "Si2": "4 Ir at 2.39 Å, 1 Si at 2.47 Å and 4 Ca at 3.10 Å"}, "lowest_mixture_of_other_formulas": [{"formula": "CaIr2Si2", "space_group": "I4/mmm", "share_of_atoms": 0.5, "formation_energy_eV_per_atom": -1.022, "structure_is_by_analogy": true}, {"formula": "Zr4Ir7Si6", "space_group": "Im-3m", "share_of_atoms": 0.243, "formation_energy_eV_per_atom": -1.078, "structure_is_from": "Alexandria"}, {"formula": "Ir4Si5", "space_group": "P2_1/m", "share_of_atoms": 0.129, "formation_energy_eV_per_atom": -0.716, "structure_is_from": "the Materials Project"}, {"formula": "ZrIrSi", "space_group": "Pnma", "share_of_atoms": 0.129, "formation_energy_eV_per_atom": -1.2, "structure_is_from": "the Materials Project"}], "energy_above_that_mixture_meV_per_atom": 7}, "structure": {"cell": {"a": 4.024, "c": 9.894}, "sites": [["Ca", "1a", 0, 0, 0], ["Zr", "1d", 0.5, 0.5, 0.5], ["Ir", "4i", 0, 0.5, 0.2558], ["Si", "2g", 0, 0, 0.3826], ["Si", "2h", 0.5, 0.5, 0.125]], "relaxed_in": "r²SCAN", "before_relaxation": {"source": "a calculated one, made by putting other elements into a structure from the Materials Project or the Crystallography Open Database and relaxing it with the learned potential PET-OMat", "space_group": "P4/mmm", "cell": {"a": 4.058, "c": 9.91}, "sites": [["Ca", "1a", 0, 0, 0], ["Zr", "1d", 0.5, 0.5, 0.5], ["Ir", "4i", 0, 0.5, 0.2564], ["Si", "2g", 0, 0, 0.383], ["Si", "2h", 0.5, 0.5, 0.1246]]}}, "notes_on_the_results": {"notes": ["The formation energy is relative to fcc Ca, ω-Zr (lower in r²SCAN than its usual form), fcc Ir and diamond Si.", "No lower state came from starting with parallel or opposed spins."]}, "run_times": {"relaxation_and_ground_state": ["Our DFT code, r²SCAN single point, 10 runs: from 8 s (10 atoms, 196 k-points, light settings) to 26 s (20 atoms, 100 k-points, spin-polarised, light settings) on 4 vCPUs (AMD EPYC), summing to 2.2 min.", "Our DFT code, r²SCAN single point (20 atoms, 128 k-points, spin-polarised, light settings): 15 s on 16 vCPUs (AMD EPYC).", "Our DFT code, r²SCAN relaxation (10 atoms, 256 k-points, 5 steps): 11 s on 16 vCPUs (AMD EPYC).", "Our DFT code, r²SCAN single point with band energies (10 atoms, 294 k-points, bands at 148 k-points): 5 s on 16 vCPUs (AMD EPYC).", "Our DFT code, r²SCAN single point with density of states (10 atoms, 147 k-points, 1,176-point k-mesh for the density of states): 14 s on 4 vCPUs (AMD EPYC).", "Our DFT code, r²SCAN+SOC single point with density of states (10 atoms, 147 k-points, 1,176-point k-mesh for the density of states): 22 s on 16 vCPUs (AMD EPYC).", "Together these used 24 vCPU-minutes."]}}